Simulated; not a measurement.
{"title": "CH₃F breaking its C–F bond, on bare Si(111), with adatoms and rest atoms (2×2)", "sort": "an etchant's dissociation", "process": "chemical etching, by neutral molecules or atoms in a vacuum, with no ions, light or solvent", "equation": "the surface + CH₃F(g) → CH₃ (on 1 Si) + F (on 1 Si)", "notation": "A star marks an atom that is bound to the rest of the solid, a dot a dangling bond, and (g) one molecule or atom in the gas.", "surface": "bare Si(111), with adatoms and rest atoms (2×2).", "molecules": ["CH₃F, fluoromethane"], "series": [{"series": "A molecule breaks one of its bonds on a bare surface (the surface: bare Si(111), with adatoms and rest atoms (2×2))", "what_changes": "the etchant", "here": "CH₃F"}, {"series": "A molecule breaks one of its bonds on a bare surface (the etchant: CH₃F)", "what_changes": "the surface and its site", "here": "bare Si(111), with adatoms and rest atoms (2×2)"}], "method": {"slab": "The slab was cut from the bulk crystal, with 3 bilayers, adatoms on T4 sites and an H-capped back. The lowest bilayer and its H are held. For this record DFT relaxed all but the 36 held atoms of the slab's 87 (Si₇₅H₁₂), in a periodic cell of 13.31 by 13.31 Å at 120° (1.54 nm²) that is 25 Å high.", "dft": "Plane-wave PAW DFT, with a cutoff of 570 eV (around which the plane waves fade out), a 2×2 mesh of k-points shifted from Γ by 0.5 and 0.5 of a step, Gaussian smearing of 0.01 eV and a dipole correction. Each gas is one molecule in a box, at the same cutoff. Structures were converged on r²SCAN+rVV10's own forces, to 0.03 eV/Å unless a doubt says otherwise, by our optimiser, in which a learned potential only chooses the next point. Each energy is then a single point with a search for lower electronic states, magnetic ones included. The values in HSE06-D3(BJ), rev-vdW-DF2 and RPBE are such single points on r²SCAN+rVV10's structures, and not those methods' own minima or saddles. RPBE has no dispersion term, so can put a state that dispersion binds, as it does a large adsorbed molecule, far too high.", "search": "Paths were searched with the potential PET-MAD (PET-MAD-S 1.6, learned from r²SCAN without spin), with D3(BJ) added. From 4 choices of reacting atoms it relaxed 107 poses with the bonds half made, tried to climb from 16 of them to saddles, and drove the bonds from 10 other starts, and found 14 paths, repeats included. The choices were of these sorts: with only F drawn to Si; with F drawn to Si and C to Si. One of the lowest paths was then tried in DFT. Each saddle has a negative curvature in DFT, and was followed down on both sides. A lower path, or another reaction altogether, may exist. Any barrier between the gas and the path's start wasn't searched for in DFT. Beside those counts, a second search from 40 new starts, with another learned potential, offered DFT no further path. The lowest product was sought from poses of the whole gas, and then by 387 relaxations in another learned potential, with the fragments set down at random sites or as in like cases' products. DFT relaxed 4 of the forms that those searches gave, and 1 more, built by rule from this or like cases' products. The times that are listed leave out those searches' runs on the potentials.", "zero_point_terms": "They are harmonic, from the vibrations of 11 atoms at and around the reacting bonds, with all the others held.", "warnings": "The optimiser's points go through the program's interface for dynamics, which can warn of a trajectory's energy whenever the search jumps to an unrelated structure. A real change of electronic state at a given structure shows against its single point, and is then listed as a doubt."}, "known_errors": ["This sort of step hasn't been checked against measurements. Where 17 saddles from the same search were set against experiments, mostly for small molecules on silicon and metals, r²SCAN+rVV10's energy from the gas was off by 0.38 eV on average (70% of their mean size), and too low in 16.", "In a random 44 steps with a whole barrier, a harder search from another seed moved that by a mean 0.04 eV (3%), and lowered no highest saddle by over 0.05 eV, but in two it found only a barrier 0.3 or 0.5 eV (5 or 48%) higher. Of eight with a partial or stray path, it lowered one by 1.05 eV (75% of those barriers' mean). Of 11 with no barrier, it gave a saddle in one. ", "Energies are electronic ones, extrapolated to no smearing, with no zero-point, thermal or entropy terms and no spin–orbit coupling. They hold for this slab and coverage, and the slab's size wasn't varied for this case.", "The usual search tries only some starts, at nearby pairs of sites, so for a dissociation it can miss a much easier route, such as an attack from another side or by a farther atom."], "doubts": ["Some of these results are doubtful; see the notes after them."], "reacting_bonds": {"mechanism_searched": "One C–F bond parts. The halves were drawn towards open atoms of the surface, but are free to end anywhere, or to part further.", "site_and_mechanism": "with only F drawn to Si", "bonds_to_break": ["F92–C88"], "pairs_that_the_search_drew_together": ["Si73–F92"]}, "outcome": "One saddle was found on the path. The lowest product found with no other bond of the gas parted is another form of CH₃ (on 1 Si) + F (on 1 Si).", "values": [{"quantity": "barrier", "definition": "The energy of the saddle less that of the adsorbed complex. The path itself starts 0.08 eV above the latter, and no barrier between those two was calculated.", "eV": {"r²SCAN+rVV10": 0.59, "HSE06-D3(BJ)": 0.67, "rev-vdW-DF2": 0.61, "RPBE": 0.71}, "agreement": "The slab's 3 methods with dispersion span 0.08 eV, or 14% of r²SCAN+rVV10's value.", "zero_point_term_to_add_eV": {"r²SCAN+rVV10": -0.03}}, {"quantity": "saddle's energy from the gas", "definition": "The energy of the saddle less that of the reactants apart. It's negative where the saddle lies below the gas's level.", "eV": {"r²SCAN+rVV10": 0.31, "HSE06-D3(BJ)": 0.41, "rev-vdW-DF2": 0.35, "RPBE": 0.79}, "agreement": "The slab's 3 methods with dispersion agree on the sign, and span 0.10 eV, or 32% of r²SCAN+rVV10's value. RPBE, without dispersion, has the same sign as r²SCAN+rVV10.", "zero_point_term_to_add_eV": {"r²SCAN+rVV10": 0.0}}, {"quantity": "reverse barrier", "definition": "The energy of the saddle less that of the path's end.", "eV": {"r²SCAN+rVV10": 4.24, "HSE06-D3(BJ)": 4.32, "rev-vdW-DF2": 3.94, "RPBE": 4.05}, "agreement": "The slab's 3 methods with dispersion span 0.38 eV, or 9% of r²SCAN+rVV10's value.", "zero_point_term_to_add_eV": {"r²SCAN+rVV10": -0.01}}, {"quantity": "largest rise", "definition": "Each method's own largest rise from one state to a later one, between the reactants and the products, among the states that it calculated. In r²SCAN+rVV10 it's from the adsorbed complex to the saddle.", "eV": {"r²SCAN+rVV10": 0.59, "HSE06-D3(BJ)": 0.67, "rev-vdW-DF2": 0.61, "RPBE": 0.79}, "agreement": "The slab's 3 methods with dispersion span 0.08 eV, or 14% of r²SCAN+rVV10's value.", "zero_point_term_to_add_eV": {"r²SCAN+rVV10": -0.03}}, {"quantity": "adsorption energy", "definition": "The energy of the adsorbed complex less that of the reactants apart. It's negative where the gas binds, before it reacts. Only places near the reacting sites were searched.", "eV": {"r²SCAN+rVV10": -0.28, "HSE06-D3(BJ)": -0.26, "rev-vdW-DF2": -0.25, "RPBE": 0.09}, "agreement": "The slab's 3 methods with dispersion agree on the sign, and span 0.03 eV, or 11% of r²SCAN+rVV10's value. RPBE, without dispersion, has the opposite sign to r²SCAN+rVV10.", "zero_point_term_to_add_eV": {"r²SCAN+rVV10": 0.02}}, {"quantity": "reaction energy", "definition": "The energy of the path's end less that of the reactants apart. It's negative where the step releases energy. The product is the minimum in which this path ends, and may not be the lowest.", "eV": {"r²SCAN+rVV10": -3.93, "HSE06-D3(BJ)": -3.91, "rev-vdW-DF2": -3.58, "RPBE": -3.25}, "agreement": "The slab's 3 methods with dispersion agree on the sign, and span 0.35 eV, or 9% of r²SCAN+rVV10's value. RPBE, without dispersion, has the same sign as r²SCAN+rVV10.", "zero_point_term_to_add_eV": {"r²SCAN+rVV10": 0.01}}, {"quantity": "reaction energy to the lowest product found", "definition": "The energy of the same bond's splitting, to the lowest product of a separate search over sites and conformers, which a learned potential proposed and DFT relaxed. No path to that product was calculated. This case's series take this value. In it C88 is bonded to H90, H89, H91 and Si67; F92 is bonded to Si73.", "eV": {"r²SCAN+rVV10": -3.98, "HSE06-D3(BJ)": -3.97, "rev-vdW-DF2": -3.63, "RPBE": -3.3}, "agreement": "The slab's 3 methods with dispersion agree on the sign, and span 0.35 eV, or 9% of r²SCAN+rVV10's value. RPBE, without dispersion, has the same sign as r²SCAN+rVV10."}], "rate_constants": {"about": "log₁₀ of rates in s⁻¹ over one saddle at one site, by harmonic transition-state theory. Each takes its method's energies, and r²SCAN+rVV10's quantum vibrations of the atoms that the zero-point terms cover, with those under 50 cm⁻¹ raised to that. The spread is that of the methods with dispersion. It isn't the whole error, since tunnelling, other paths, anharmonic motion and the other atoms' entropy are left out. None is given where a barrier is too low for the theory, or from a molecule that the method binds by under 3kT. They haven't been checked against measurements, and aren't rates of growth or etching.", "tables": [{"of": "From the gas over the saddle. It's for a free site and an ideal gas at 1 Torr, and holds while adsorbed molecules mostly desorb again. None is given where they would mostly fill the site.", "rates": [{"celsius": 25, "log10_per_second": {"r²SCAN+rVV10": -3.9, "HSE06-D3(BJ)": -5.5, "rev-vdW-DF2": -4.6, "RPBE": -12.1}, "spread_in_decades": 1.6}, {"celsius": 250, "log10_per_second": {"r²SCAN+rVV10": -1.4, "HSE06-D3(BJ)": -2.4, "rev-vdW-DF2": -1.9, "RPBE": -6.1}, "spread_in_decades": 1.0}, {"celsius": 600, "log10_per_second": {"r²SCAN+rVV10": 0.1, "HSE06-D3(BJ)": -0.4, "rev-vdW-DF2": -0.1, "RPBE": -2.7}, "spread_in_decades": 0.5}]}, {"of": "From the adsorbed complex over the saddle. The molecule can desorb instead, so this doesn't rank gases by how readily they react.", "rates": [{"celsius": 25, "log10_per_second": {"r²SCAN+rVV10": 1.3, "HSE06-D3(BJ)": 0.0, "rev-vdW-DF2": 1.0, "RPBE": null}, "spread_in_decades": 1.3}, {"celsius": 250, "log10_per_second": {"r²SCAN+rVV10": 5.3, "HSE06-D3(BJ)": 4.6, "rev-vdW-DF2": 5.2, "RPBE": null}, "spread_in_decades": 0.7}, {"celsius": 600, "log10_per_second": {"r²SCAN+rVV10": 7.5, "HSE06-D3(BJ)": 7.1, "rev-vdW-DF2": 7.4, "RPBE": null}, "spread_in_decades": 0.4}]}, {"of": "Backwards from the path's end over the saddle.", "rates": [{"celsius": 25, "log10_per_second": {"r²SCAN+rVV10": -59.2, "HSE06-D3(BJ)": -60.6, "rev-vdW-DF2": -54.1, "RPBE": -56.0}, "spread_in_decades": 6.5}, {"celsius": 250, "log10_per_second": {"r²SCAN+rVV10": -28.4, "HSE06-D3(BJ)": -29.1, "rev-vdW-DF2": -25.5, "RPBE": -26.5}, "spread_in_decades": 3.6}, {"celsius": 600, "log10_per_second": {"r²SCAN+rVV10": -12.0, "HSE06-D3(BJ)": -12.4, "rev-vdW-DF2": -10.2, "RPBE": -10.8}, "spread_in_decades": 2.2}]}]}, "notes": ["DFT's first path had its top at +0.60 eV from the reactants apart in r²SCAN+rVV10, well above the potential's. So the search was repeated, and DFT tried paths that had been cut as too high in the potential. This record gives the second path. The first's end, which may have reacted further, lies at -3.76 eV."], "states": {"about": "All of these are r²SCAN+rVV10's, unless a key names another method. An atom's number is its place in the cell, and a bonded neighbour is any atom within about 1.3 times the sum of the covalent radii, which at a saddle can be a mere contact. Energies count from the surface before the step, with any arriving gas far away. An imaginary wavenumber is from DFT's curvature along a direction that the optimiser's model gave, so its size is a lower limit. Stiff vibrations are the harmonic ones above 1300 cm⁻¹, of the atoms around the reacting bonds alone. Bader's charges are left out where their basins were doubtful, and on a slab with covalent bonds between like atoms, where their signs can mislead. Löwdin's are on another scale, and are too positive by the electrons that their orbitals miss, as their mean shows. A slab's gap and edges are those of the whole thin slab at its k-points, surface states and underside included, so they aren't the material's own. Those points omit Γ, so they can overstate even the slab's gap, and serve only to compare states. Where a molecule has no bound empty level, its LUMO is a state of its box. The dipole is the whole cell's, and is positive where its positive end is on top.", "in_order": [{"state": "the surface before the step", "is": "a minimum", "bonded_neighbours_Å": {"Si73": "Si49 2.40, Si64 2.47, Si61 2.47, Si65 2.47"}, "loewdin_charges_e": {"Si73": 0.15, "mean of all atoms": 0.04}, "gap_eV": {"r²SCAN+rVV10": 0.81, "HSE06-D3(BJ)": 1.13}, "band_edges_from_the_vacuum_eV": {"r²SCAN+rVV10": {"highest_filled": -5.11, "lowest_empty": -4.31}, "HSE06-D3(BJ)": {"highest_filled": -5.25, "lowest_empty": -4.11}}, "dipole_e_Å": -0.2}, {"state": "the arriving gas", "is": "a molecule of CH₃F", "lengths_Å": {"F92–C88": 1.39}, "stiff_vibrations_per_cm": [1481, 1491, 1491, 3025, 3110, 3112], "bonded_neighbours_Å": {"C88": "H90 1.09, H91 1.09, H89 1.09, F92 1.39", "F92": "C88 1.39"}, "loewdin_charges_e": {"C88": -0.08, "F92": -0.31, "mean of all atoms": 0.05}, "homo_lumo_gap_eV": {"r²SCAN+rVV10": 8.36, "HSE06-D3(BJ)": 9.09}}, {"state": "the adsorbed complex", "is": "a minimum off the path, the lowest that was found with the gas whole, which may lie at another site", "energy_eV": -0.28, "lengths_Å": {"F92–C88": 1.4, "F92–Si64": 3.22, "F92–Si66": 3.22}, "stiff_vibrations_per_cm": [1473, 1479, 1484, 3023, 3115, 3127], "bonded_neighbours_Å": {"Si64": "Si49 2.39, Si60 2.40, Si52 2.40, Si73 2.47", "Si66": "Si54 2.39, Si51 2.40, Si52 2.40, Si74 2.47", "C88": "H90 1.09, H89 1.09, H91 1.09, F92 1.40", "F92": "C88 1.40"}, "loewdin_charges_e": {"Si64": 0.09, "Si66": 0.09, "C88": -0.09, "F92": -0.3, "mean of all atoms": 0.04}, "gap_eV": {"r²SCAN+rVV10": 0.8, "HSE06-D3(BJ)": 1.13}, "dipole_e_Å": 0.03}, {"state": "the path's start", "is": "a minimum", "energy_eV": -0.2, "lengths_Å": {"F92–C88": 1.4, "Si73–F92": 2.72}}, {"state": "the saddle", "is": "a saddle", "energy_eV": 0.31, "lengths_Å": {"F92–C88": 1.73, "Si73–F92": 1.84}, "imaginary_wavenumber_per_cm": 505, "stiff_vibrations_per_cm": [1409, 1418, 3105, 3277, 3304], "bonded_neighbours_Å": {"Si73": "F92 1.84, Si64 2.43, Si65 2.44, Si61 2.48, Si49 2.50", "C88": "H89 1.08, H91 1.08, H90 1.08, F92 1.73", "F92": "C88 1.73, Si73 1.84"}, "loewdin_charges_e": {"Si73": 0.44, "C88": -0.18, "F92": -0.33, "mean of all atoms": 0.04}, "gap_eV": {"r²SCAN+rVV10": 0.78, "HSE06-D3(BJ)": 1.11}, "dipole_e_Å": 0.22}, {"state": "the path's end", "is": "a minimum", "energy_eV": -3.93, "lengths_Å": {"F92–C88": 4.51, "Si73–F92": 1.6}, "stiff_vibrations_per_cm": [1442, 1445, 3024, 3105, 3107], "bonded_neighbours_Å": {"Si73": "F92 1.60, Si61 2.45, Si64 2.45, Si65 2.45, Si49 2.61", "C88": "H90 1.09, H91 1.09, H89 1.09, Si67 1.90", "F92": "Si73 1.60"}, "loewdin_charges_e": {"Si73": 0.72, "C88": -0.72, "F92": -0.46, "mean of all atoms": 0.04}, "gap_eV": {"r²SCAN+rVV10": 0.71, "HSE06-D3(BJ)": 1.03}, "dipole_e_Å": -0.19, "other_bonds_since_the_reactants": "Si67–C88 formed"}]}, "structures": {"about": "Positions in Å of the reacting groups and the atoms that hold them, with the vacuum along +z. The minima and saddles are r²SCAN+rVV10's. The slab is periodic in its plane, so two bonded atoms may be printed a cell apart.", "the path's start": "Si49 -2.21 7.69 13.33; Si61 -4.32 7.69 14.45; Si64 -1.17 5.87 14.46; Si65 -1.16 9.51 14.46; Si67 2.23 7.69 15.02; Si73 -2.22 7.69 15.73; C88 -0.04 7.73 18.38; H89 0.33 6.86 17.84; H90 0.26 7.69 19.43; H91 0.31 8.65 17.91; F92 -1.44 7.71 18.34", "the saddle": "Si49 -2.22 7.69 13.29; Si61 -4.28 7.69 14.50; Si64 -1.20 5.90 14.46; Si65 -1.19 9.48 14.46; Si67 2.23 7.69 14.95; Si73 -2.17 7.69 15.80; C88 0.22 7.69 17.35; H89 0.32 6.78 16.78; H90 0.52 7.66 18.39; H91 0.33 8.63 16.83; F92 -1.50 7.69 17.51", "the path's end": "Si49 -2.22 7.69 13.31; Si61 -4.24 7.69 14.54; Si64 -1.23 5.93 14.54; Si65 -1.23 9.46 14.54; Si67 2.22 7.69 14.68; Si73 -2.22 7.69 15.93; C88 2.22 7.69 16.58; H89 1.66 6.84 16.97; H90 3.24 7.62 16.97; H91 1.77 8.61 16.97; F92 -2.19 7.69 17.53"}, "notes_on_the_results": {"doubts": ["The (2×2) pattern is a model of the real face's larger 7×7 reconstruction."]}, "run_times": ["search for the step's paths with the learned potential PET-MAD and D3(BJ) (92 atoms): 1,377 s on 16 vCPUs (Intel Xeon).", "starts for a second search with the learned potential PET-MAD and D3(BJ) (92 atoms): 270 s on 8 vCPUs (AMD EPYC).", "searches for saddles and their ends with a learned potential, and not DFT (92 atoms): 90 s on one shared H100.", "r²SCAN+rVV10 relaxation, with the learned potential PET-MAD choosing the steps, 10 runs (87 to 92 atoms): 53 to 632 s each on 16 vCPUs (AMD EPYC, AMD EPYC 9755, Intel Xeon).", "r²SCAN+rVV10 single point, with a search for lower electronic states, 17 runs (87 to 92 atoms): 160 to 811 s each on 16 vCPUs (AMD EPYC, AMD EPYC 9755, Intel Xeon, Intel Xeon 6975P-C, Intel Xeon Platinum 8488C).", "r²SCAN+rVV10 relaxation of a molecule in the DFT code, with the learned potential PET-MAD choosing the steps (5 atoms): 12 s on 8 vCPUs (AMD EPYC).", "r²SCAN+rVV10 single point of a molecule in the DFT code, with a search for lower electronic states (5 atoms): 22 s on 8 vCPUs (AMD EPYC).", "r²SCAN+rVV10 search for saddles and their ends in the DFT code, with the learned potential PET-MAD choosing the steps, 2 runs (92 atoms): 914 to 7,217 s each on 16 vCPUs (AMD EPYC, Intel Xeon 6975P-C).", "rev-vdW-DF2 single point, with a search for lower electronic states, 2 runs (87 to 92 atoms): 83 to 199 s each on 16 vCPUs (AMD EPYC, AMD EPYC 9755).", "RPBE single point, with a search for lower electronic states, 2 runs (87 to 92 atoms): 121 to 180 s each on 16 vCPUs (AMD EPYC 9755, Intel Xeon Platinum 8488C).", "HSE06-D3(BJ) single point, with a search for lower electronic states, 2 runs (87 to 92 atoms): 17 to 19 s each on one H100.", "rev-vdW-DF2 single point of a molecule in the DFT code, with a search for lower electronic states (5 atoms): 15 s on 8 vCPUs (AMD EPYC).", "RPBE single point of a molecule in the DFT code, with a search for lower electronic states (5 atoms): 9 s on 8 vCPUs (AMD EPYC).", "HSE06-D3(BJ) single point of a molecule in the DFT code, with a search for lower electronic states (5 atoms): 16 s on 8 vCPUs (AMD EPYC).", "rev-vdW-DF2 single points on 3 structures in the DFT code, with a search for lower electronic states, 2 runs (92 atoms): 415 to 435 s each on 16 vCPUs (AMD EPYC, Intel Xeon 6975P-C).", "RPBE single points on 3 structures in the DFT code, with a search for lower electronic states, 2 runs (92 atoms): 316 to 832 s each on 16 vCPUs (Intel Xeon, Intel Xeon 6975P-C).", "HSE06-D3(BJ) single points on 3 structures in the DFT code, with a search for lower electronic states (92 atoms): 1,819 s on 16 vCPUs (AMD EPYC).", "r²SCAN+rVV10 force constants by finite differences in the DFT code, 8 runs (87 to 92 atoms): 760 to 1,917 s each on 16 vCPUs (AMD EPYC 9755, Intel Xeon 6975P-C).", "r²SCAN+rVV10 force constants by finite differences in the DFT code (5 atoms): 70 s on 8 vCPUs (AMD EPYC).", "search for the step's higher paths with the learned potential PET-MAD and D3(BJ) (92 atoms): 2,732 s on 16 vCPUs (AMD EPYC).", "HSE06-D3(BJ) single points on 3 structures in the DFT code, with a search for lower electronic states (92 atoms): 54 s on one H100."]}